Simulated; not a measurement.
{"formula": "C12H10Cu3N36O2", "space_group": "P-1", "property": "relaxed structure and formation energy", "method": {"name": "r²SCAN+rVV10", "program": "dft", "known_error": "On molecular and organic crystals with hydrogen in our tests, none with a Hubbard U, it put 14 formation energies 0.1 eV per atom below their measured enthalpies, and made volumes 5% too small, on average. Its competing phases and elements may have used any of our builds. Put on one zero, their energies agreed within 0.13 meV per atom in nine of ten, but about one magnetic run in fifty ended in another state."}, "notes": ["The hull is built from a list of measured and predicted phases of these elements, in the same method. Most of those were relaxed by a learned potential and then loosely by DFT, which in a few left the potential's cell as it was.", "In our tests the cohesive energies of 22 transition metals missed by 0.4 eV per atom on average, and a compound carries its elements' errors in proportion.", "An organic compound can lie far above the hull and still keep, since its bonds change only over high barriers.", "The groups are judged by their atoms' distances, and leave out bonds to metals.", "A label such as Cu1 counts that element's sites, in the structure's order.", "The formation energy is relative to fcc Cu, graphite, O₂ molecules, N₂ molecules and H₂ molecules.", "Our list of phases has no other structure of this formula, so none was compared.", "r²SCAN binds monovalent Cu in oxides too weakly against divalent Cu and the metal, by about 0.1 eV for each Cu atom in our test against measurement. So it makes Cu₂O unstable against CuO and Cu, though the real one is stable.", "Without a U, the gap in r²SCAN+rVV10 of a compound with moments on an open d shell can be several times too narrow.", "r²SCAN+rVV10 can choose the wrong magnetic order, or give one to a crystal that really has none."], "caution": "Some of these results are doubtful; see the notes after them.", "values": {"formation_energy_eV_per_atom": 0.038, "energy_above_hull_meV_per_atom": 225, "cohesive_energy_eV_per_atom": 4.83, "band_gap_eV": 1.16, "gap_is_direct": false, "least_direct_gap_eV": 1.54, "density_g_per_cm3": 2.38, "volume_Å3_per_atom": 9.75, "magnetic_order": "ferrimagnetic", "kind_of_order_is_decided_in_this_method": false, "net_moment_μB_per_formula_unit": 1.0, "covalent_groups_of_non_metals_per_formula_unit": {"C6H3N18": 2, "H2O": 2}, "dimensions_of_bonding": 2, "is_polar": false, "nearest_neighbours_Å": {"O–H": 0.97, "N–H": 1.02, "N–N": 1.3, "C–N": 1.32, "Cu–N": 1.92}, "neighbours": {"Cu1": "4 N (2 at 1.98 and 2 at 1.99 Å) and 2 O at 2.36 Å [CuN₄O₂ octahedron, uneven bonds, angles 86 to 94°]", "Cu2": "5 N at 1.92 to 2.32 Å [2 more N at 2.93 Å]", "C1, C2, C3, C4, C5 and C6": "3 N at 1.32 to 1.37 Å", "O": "2 H at 0.97 and 0.98 Å (106° apart) and 1 Cu at 2.36 Å", "N1, N6 and N8": "1 C at 1.32 to 1.34 Å, 1 N at 1.33 to 1.35 Å (C–N–N 104 to 105°) and 1 Cu at 1.92 to 2.09 Å", "N2 and N13": "1 C at 1.33 Å and 1 N at 1.33 to 1.35 Å (C–N–N 104 to 106°)", "N3, N5, N12 and N17": "2 N at 1.30 to 1.35 Å (108 to 110° apart)", "N4, N14 and N16": "1 H at 1.02 to 1.05 Å and 2 C at 1.34 to 1.37 Å (C–N–C 123 to 130°)", "N7 and N9": "2 N at 1.30 to 1.34 Å (110 to 111° apart) and 1 Cu at 1.98 to 1.99 Å", "N10": "2 C at 1.35 Å (113° apart) and 1 Cu at 2.32 Å", "N11 and N15": "2 C at 1.33 to 1.34 Å (114 to 115° apart)", "N18": "1 N at 1.33 Å, 1 C at 1.33 Å (N–N–C 106°) and 1 Cu at 2.17 Å", "H1 and H4": "1 N at 1.02 to 1.03 Å, facing 1 N at 2.20 to 2.23 Å (N–H···N 171 to 173°)", "H2": "1 O at 0.98 Å, facing 1 N at 1.94 Å (O–H···N 160°)", "H3": "1 O at 0.97 Å, facing 1 N at 2.12 Å (O–H···N 137°)", "H5": "1 N at 1.05 Å, facing 1 N at 1.67 Å (N–H···N 166°)"}, "shortest_distances_of_other_pairs_Å": {"Cu–Cu": 3.69}, "lowest_mixture_of_other_formulas": [{"formula": "N2", "space_group": "P4_2/mnm", "share_of_atoms": 0.476, "formation_energy_eV_per_atom": -0.047, "structure_is_from": "the Materials Project"}, {"formula": "NH4CH2O2N", "space_group": "Ibam", "share_of_atoms": 0.175, "formation_energy_eV_per_atom": -0.731, "structure_is_from": "the Materials Project"}, {"formula": "C3H6N6", "space_group": "P2_1/c", "share_of_atoms": 0.159, "formation_energy_eV_per_atom": -0.23}, {"formula": "C", "share_of_atoms": 0.143}, {"formula": "Cu", "share_of_atoms": 0.048}], "energy_above_that_mixture_meV_per_atom": 225}, "structure": {"cell": {"a": 6.278, "b": 7.895, "c": 13.385, "alpha": 73, "beta": 83.78, "gamma": 75.66}, "sites": [["Cu", "1a", 0, 0, 0], ["Cu", "2i", 0.1261, 0.1296, 0.227], ["C", "2i", 0.0314, 0.3789, 0.3633], ["C", "2i", 0.2073, 0.0749, 0.4729], ["C", "2i", 0.3289, 0.7404, 0.2641], ["C", "2i", 0.34, 0.8117, 0.4304], ["C", "2i", 0.3641, 0.8232, 0.594], ["C", "2i", 0.3841, 0.8204, 0.7716], ["O", "2i", 0.1511, 0.2463, 0.9994], ["N", "2i", 0.0303, 0.3514, 0.2695], ["N", "2i", 0.0646, 0.4498, 0.6381], ["N", "2i", 0.0735, 0.4862, 0.7921], ["N", "2i", 0.1112, 0.2546, 0.4538], ["N", "2i", 0.1278, 0.3701, 0.7373], ["N", "2i", 0.1861, 0.861, 0.8172], ["N", "2i", 0.2016, 0.853, 0.1134], ["N", "2i", 0.2141, 0.8928, 0.2033], ["N", "2i", 0.2232, 0.9213, 0.8954], ["N", "2i", 0.2374, 0.9889, 0.3969], ["N", "2i", 0.2657, 0.9991, 0.5716], ["N", "2i", 0.3023, 0.686, 0.1199], ["N", "2i", 0.3844, 0.6115, 0.2143], ["N", "2i", 0.3859, 0.7046, 0.3646], ["N", "2i", 0.4066, 0.7215, 0.5269], ["N", "2i", 0.4327, 0.7396, 0.6915], ["N", "2i", 0.4311, 0.916, 0.8986], ["N", "2i", 0.4627, 0.1477, 0.1793], ["H", "2i", 0.1034, 0.3058, 0.5167], ["H", "2i", 0.1127, 0.3492, -0.0625], ["H", "2i", 0.31, 0.2074, 0.9956], ["H", "2i", 0.468, 0.5742, 0.3987], ["H", "2i", 0.4927, 0.3991, 0.2831]], "relaxed_in": "r²SCAN+rVV10", "before_relaxation": {"source": "a measured one from the Crystallography Open Database", "space_group": "P-1", "cell": {"a": 6.342, "b": 7.974, "c": 13.452, "alpha": 73.36, "beta": 84.08, "gamma": 75.3}, "sites": [["Cu", "1a", 0, 0, 0], ["Cu", "2i", 0.127, 0.1283, 0.2292], ["C", "2i", 0.0317, 0.3787, 0.3644], ["C", "2i", 0.2084, 0.0733, 0.474], ["C", "2i", 0.3295, 0.7415, 0.2638], ["C", "2i", 0.3416, 0.8125, 0.4312], ["C", "2i", 0.365, 0.823, 0.593], ["C", "2i", 0.383, 0.8203, 0.7719], ["O", "2i", 0.1496, 0.244, 0.998], ["N", "2i", 0.0318, 0.3498, 0.2708], ["N", "2i", 0.0611, 0.4516, 0.6373], ["N", "2i", 0.0689, 0.4874, 0.7912], ["N", "2i", 0.1114, 0.2522, 0.4546], ["N", "2i", 0.1215, 0.372, 0.7368], ["N", "2i", 0.1862, 0.8589, 0.8164], ["N", "2i", 0.2019, 0.8541, 0.1137], ["N", "2i", 0.2171, 0.8925, 0.2047], ["N", "2i", 0.2218, 0.9218, 0.8949], ["N", "2i", 0.2372, 0.9906, 0.3965], ["N", "2i", 0.2646, 0.9995, 0.5713], ["N", "2i", 0.303, 0.6877, 0.1203], ["N", "2i", 0.3868, 0.6134, 0.2139], ["N", "2i", 0.3889, 0.7079, 0.3643], ["N", "2i", 0.4061, 0.7242, 0.5256], ["N", "2i", 0.4288, 0.7408, 0.6901], ["N", "2i", 0.4295, 0.9169, 0.8966], ["N", "2i", 0.4654, 0.1462, 0.1809], ["H", "2i", 0.0969, 0.2948, 0.5091], ["H", "2i", 0.1249, 0.2667, 0.0583], ["H", "2i", 0.291, 0.212, 0.9919], ["H", "2i", 0.4721, 0.5999, 0.3896], ["H", "2i", 0.4949, 0.3715, 0.2968]]}}, "measured": ["The calculation began from the structure of COD 7714374 (Li et al., Dalton Transactions, 2023, doi:10.1039/D3DT02686H)."], "notes_on_the_results": {"notes": ["DFT reaches this structure both by itself and after a learned potential has taken the relaxation's first steps. No distortion of lower symmetry was looked for, except any that an order of spins or orbitals brings, so the crystal may be unstable against one.", "Through its 2 O and 4 N, Cu1 shares no corner. Through its 5 N, Cu2 shares corners with 6 C. Through its 3 N, each C shares corners with 0 to 2 Cu and 1 to 3 C (C–N–C 113 to 130°).", "The strongest bonds, judged by their lengths, form layers, and the shortest contact between those is N–H at 1.67 Å. Between atoms other than H it is N–N at 2.70 Å.", "The magnetic order is undecided, since the lowest states are too close to rank with confidence.", "The band gap runs from the top of the valence bands at the zone-boundary point k = (0, 0.5, 0.5) in the majority spin to the bottom of the conduction bands at Γ in the other. The least direct gap within one spin lies at Γ. Here k is in the reciprocal axes of the conventional cell."]}, "run_times": {"relaxation_and_ground_state": ["The learned potential PET-MAD, first guess at the structure, which DFT may not use (63 atoms): 83 s on 4 vCPUs (AMD EPYC).", "r²SCAN+rVV10 single point, 27 runs: from 11 s (63 atoms, 18 k-points, light settings) to 50 s (126 atoms, 12 k-points, spin-polarised, light settings) on 16 vCPUs, summing to 10 min.", "r²SCAN+rVV10 relaxation, 8 runs (spin-polarised): from 72 s (63 atoms, 80 k-points, 2 steps) to 2.8 min (63 atoms, 96 k-points, 2 steps) on 16 vCPUs, summing to 15 min.", "r²SCAN+rVV10 single point with band energies, 2 runs (63 atoms, 96 k-points, spin-polarised): 98 s (bands at 55 k-points) and 1.9 min (bands at 88 k-points) on 16 vCPUs (AMD EPYC).", "Together these used 7.7 vCPU-hours."]}}